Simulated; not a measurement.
{"formula": "CsBr4", "space_group": "P2_1/c", "property": "spin–orbit splittings at the band edges", "method": {"name": "r²SCAN with spin–orbit coupling", "program": "dft", "known_error": "In our tests on 11 semiconductors with no atom heavier than tellurium, r²SCAN's split-off energies were typically 5% under the measured ones (in Carrier and Wei, arXiv:cond-mat/0403409), while its gaps are usually too narrow, and its spin splittings have had only one test against measurement (Sakano et al., arXiv:1205.3005)."}, "notes": ["The bands, and so the gap, were made self-consistent with spin–orbit coupling, with no atom moved.", "The crystal has an inversion, which with time reversal keeps every level twofold, so no band's spins are split.", "Coordinates of k are in the reciprocal axes of the conventional cell.", "The remaining notes are on the crystal's structure and ground state.", "The gap of a halide in r²SCAN+rVV10 is typically 25 to 35% too narrow, by our tests."], "values": {"r²SCAN_gap_without_the_coupling_eV": 2.33, "r²SCAN_gap_with_the_coupling_eV": 2.25, "valence_top_at": "zone-boundary point k = (0, 0.5, 0.5)", "conduction_bottom_at": "near k = (0.21, 0.42, −0.21)", "valence_spin_splitting_meV": 0, "valence_spin_splitting_coefficient_α_eV_Å": 0, "conduction_spin_splitting_meV": 0, "conduction_spin_splitting_coefficient_α_eV_Å": 0}, "structure": {"cell": {"a": 9.317, "b": 8.063, "c": 10.503, "beta": 114.1}, "sites": [["Cs", "4e", 0.2218, 0.1335, 0.3089], ["Br", "4e", 0.0505, 0.6376, 0.9961], ["Br", "4e", 0.1772, 0.5332, 0.4599], ["Br", "4e", 0.3772, 0.7064, 0.3922], ["Br", "4e", 0.4502, 0.1123, 0.6782]], "relaxed_in": "r²SCAN+rVV10", "starting_structure": "a guess, made by putting other elements into another crystal's structure, and relaxing or resizing it with learned potentials"}, "ground_state": {"method": "r²SCAN+rVV10", "program": "dft", "energy_above_hull_meV_per_atom": 0, "magnetic_order": "none"}, "notes_on_the_results": {"notes": ["Without the coupling, neither edge is a threefold level that lies clear of the other bands, so no split-off energy is given."]}, "run_times": {"this_property": ["r²SCAN single point (20 atoms, 16 k-points): 15 s on 4 vCPUs (Intel Xeon).", "r²SCAN single point (20 atoms, 60 k-points): 10 s on 16 vCPUs (Intel Xeon).", "r²SCAN single point with band energies, 3 runs (20 atoms, 16 k-points): from 7 s (bands at 23 k-points) to 30 s (bands at 61 k-points) on 16 vCPUs, summing to 51 s.", "r²SCAN+SOC single point with band energies (20 atoms, 16 k-points, with a search for the band edges over many further k-points): 27 s on 16 vCPUs (Intel Xeon).", "Together these used 24 vCPU-minutes."]}}